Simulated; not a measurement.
{"formula": "MgAuGa2", "space_group": "Cmcm", "property": "Mössbauer parameters", "of": {"nucleus": "197Au"}, "method": {"name": "r²SCAN", "program": "dft", "known_error": "Those of linear gold(I) were 11 to 38% too small, and those of square-planar gold(III) up to 1.9 mm/s off, most of all where the measured one is near zero."}, "notes": ["Spin–orbit coupling is left out, which can move the gradients at and beside Au. In our tests it moved some heavy elements' by next to nothing, and Bi's in Bi₂Se₃ by over half.", "The line was fitted to shifts from −1.47 to +2.45 mm/s, so one outside that range may be further off."], "values": {"sites": {"Au": {"isomer_shift_mm_per_s": null, "quadrupole_splitting_mm_per_s": -0.48, "Vzz_1e21_V_per_m2": -4.51, "asymmetry": 0.13, "Vzz_axis": "along a"}}}, "structure": {"cell": {"a": 4.173, "b": 9.426, "c": 7.285}, "sites": [["Mg", "4c", 0, 0.0797, 0.25], ["Au", "4c", 0, 0.7911, 0.25], ["Ga", "8f", 0, 0.3693, 0.0489]], "relaxed_in": "r²SCAN", "starting_structure": "a calculated one from the Alexandria database"}, "ground_state": {"method": "r²SCAN", "program": "dft", "energy_above_hull_meV_per_atom": 20, "magnetic_order": "none"}, "notes_on_the_results": {"notes": ["The parameters are for atoms at rest. Velocities are for the γ ray of 77.3 keV. The splitting has the sign of eQVzz, for the ground level's tabulated quadrupole moment Q of +547 mb (Stone, IAEA, INDC(NDS)-0833, 2021).", "At Au the isomer shift comes out as +4.27 mm/s.", "By Löwdin's projections in the DFT code, Au's d orbitals hold 9.58 electrons, and dxy + dx²−y² − (dxz + dyz)/2 − dz² is +0.02, with z along the axis of Vzz. These counts move charge from anions to cations, so they compare only between sites with like neighbours, and to about 0.03 electron. A positive imbalance makes Vzz more positive, but uneven p orbitals, which aren't counted, often outweigh it.", "The isomer shift is against a source in Pt, from the density at the nucleus by a straight line that is fitted to the measured shifts of 12 sites. It misses those by nearly a fifth of their range, so the shift isn't given as a value.", "The remaining notes are on the crystal's structure and ground state.", "The crystal's relaxation began in space group P2_1/m with 8 atoms in the primitive cell, and ended within 0.03 Å of the higher symmetry of space group Cmcm."]}, "run_times": {"this_property": ["r²SCAN single point with electric field gradients (8 atoms, 2,816 k-points): 31 s on 16 vCPUs (Intel Xeon).", "r²SCAN single point with electric field gradients on a coarser k-mesh as a check (8 atoms, 1,344 k-points): 50 s on 4 vCPUs (Intel Xeon).", "r²SCAN single point (8 atoms, 640 k-points): 15 s on 16 vCPUs (AMD EPYC).", "Together these used 16 vCPU-minutes."]}}